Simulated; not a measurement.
{"material": "amorphous Hf₆₈Ta₂₆Zr₆ oxide", "family": "amorphous high-κ oxides", "design": {"base": "Hf", "second": "Ta", "second_percent": 26, "third": "Zr", "third_percent": 6, "fourth": null, "fourth_percent": 0, "nitrogen": 0}, "nominal_atomic_percent": {"Hf": 21.73, "O": 68.05, "Ta": 8.31, "Zr": 1.92}, "method": "One cell of this glass, which learned potentials quenched from the melt and DFT then relaxed. One cell's values scatter about the glass's. Springs kept the hot anions from pairing. So fast a quench leaves more disorder than a real glass has, and the composition may really crystallise or unmix. VASP then calculated the cells in r²SCAN+rVV10 at one k-point, without spin. A cell counts as relaxed if no force is over 0.15 eV/Å. A learned potential proposes how the ions follow a strain or a field, and directions in which it slides are pinned. That can leave one cell's modulus a fifth too high. The moduli are Voigt's averages, an upper bound. Neighbours are counted within 1.32 times the cation's usual distance to its three nearest anions, and their means are over the cations. The mean bond length averages each kind of bond's median. The formation energy is from the elements' crystals and molecules, whose runs had their own cutoff and k-meshes, with no correction. The electrons' responses are plain r²SCAN's. The spectrum is of independent electrons on a finer mesh, with the empty bands raised by HSE06's shift. Tauc's line is fitted where α is 30,000 to 200,000 per cm, and no gap is given where it ends well below the cells' lowest transitions. The index is at 633 nm, from ε∞ in a finite field, with that spectrum's dispersion.", "check_against_measurements": {"summary": "Against measurements on dense films and bulk glasses of oxides and oxynitrides, this method's mean error, and its root-mean-square error in a change, were: density 1% low and 5% (45 cases); Young's modulus 18% low and 21% (29 cases); index 1% high and 3% (34 cases); dielectric constant κ 3% low and 37% (76 cases); Tauc gap 13% low and 23% (31 cases, and 1 with no value). Over amorphous materials of all sorts, they were 1% high and 2% for 50 bond lengths, and 1% high and 13% for 53 coordination numbers. No formation energy or thermal conductivity was compared.", "properties": {"density": {"bar": "met", "least_change_taken_as_resolved": "12%"}, "Young's modulus": {"bar": "missed, with an error in a change of 21% (23% among films), against a bar of 11% and 64% for predicting no change", "least_change_taken_as_resolved": "26%"}, "refractive index": {"bar": "missed, with an error in a change of 4.1% among films, against a bar of 3.5% and 19% for predicting no change", "least_change_taken_as_resolved": "7%"}, "dielectric constant κ": {"bar": "missed, with an error in a change of 37% (45% among films), against a bar of 15% and 90% for predicting no change", "least_change_taken_as_resolved": "57%"}, "Tauc gap": {"bar": "missed, with an error in a change of 23%, against a bar of 9% and 39% for predicting no change", "least_change_taken_as_resolved": "26%"}, "mean bond length": {"bar": "missed, with an error in a change of 2.7% among films, against a bar of 2% and 22% for predicting no change", "least_change_taken_as_resolved": "4%"}, "mean coordination number": {"bar": "missed, with an error in a change of 13% (15% among films), against a bar of 10% and 69% for predicting no change", "least_change_taken_as_resolved": "17%"}}}, "atoms_in_the_cell": {"Hf": 21, "O": 66, "Ta": 8, "Zr": 2}, "density_g_per_cm3": 8.761, "youngs_modulus_gpa": 139.653, "mean_coordination": 6.161, "mean_bond_length_angstrom": 2.07, "formation_energy_ev_per_atom": -3.513, "static_dielectric_constant": 19.408, "refractive_index": 2.111, "tauc_gap_ev": 4.882, "bulk_modulus_gpa": 116.144, "shear_modulus_gpa": 53.729, "electronic_dielectric_constant": 4.31, "hse06_gap_between_levels_at_gamma_ev": 4.61, "failures": [], "structure_from_the_learned_potential": {"cubic_cell_side_angstrom": 10.704, "positions_angstrom": {"Hf": [[4.638, 1.507, 5.431], [9.323, 3.359, 2.106], [2.437, 4.763, 5.452], [3.384, 9.966, 9.393], [2.287, 4.262, 2.278], [2.74, 7.961, 1.206], [5.104, 8.398, 4.689], [1.773, 7.221, 8.212], [7.9, 0.523, 10.684], [5.597, 2.267, 9.077], [10.078, 8.878, 1.601], [5.713, 2.81, 1.997], [7.538, 0.29, 3.396], [0.448, 1.041, 0.013], [7.454, 5.036, 9.697], [2.198, 9.997, 6.148], [7.143, 0.018, 6.977], [5.256, 6.128, 1.996], [3.547, 4.812, 9.931], [5.472, 4.846, 4.69], [1.919, 2.284, 7.997]], "O": [[8.539, 10.207, 1.771], [6.392, 4.587, 2.522], [5.955, 6.775, 3.685], [3.837, 5.231, 3.452], [6.417, 0.531, 5.093], [3.25, 5.988, 1.031], [1.281, 5.551, 3.809], [9.645, 3.516, 6.113], [7.16, 5.131, 5.834], [0.042, 9.664, 10.497], [8.65, 9.414, 7.421], [3.977, 3.62, 1.192], [8.25, 8.988, 10.082], [2.329, 3.011, 3.855], [3.327, 0.535, 2.935], [1.113, 7.83, 2.274], [1.508, 5.513, 9.599], [3.517, 3.147, 8.891], [9.641, 8.089, 3.427], [1.486, 8.594, 4.893], [2.978, 1.113, 6.725], [0.419, 2.757, 9.393], [4.199, 3.953, 5.976], [4.66, 6.681, 5.802], [7.783, 2.259, 2.817], [9.023, 4.838, 3.553], [3.78, 8.532, 3.021], [9.511, 0.669, 9.261], [5.213, 8.795, 9.177], [0.611, 10.684, 1.995], [9.107, 0.122, 4.624], [0.812, 9.224, 7.608], [1.548, 2.316, 1.41], [6.934, 0.534, 8.896], [5.604, 1.678, 7.123], [6.1, 8.867, 6.443], [5.31, 2.854, 4.05], [7.532, 3.214, 8.712], [0.467, 4.633, 1.289], [1.068, 0.561, 4.826], [6.603, 2.113, 0.275], [1.846, 0.567, 9.283], [6.239, 9.96, 0.586], [1.876, 6.385, 6.437], [8.745, 4.583, 0.522], [9.403, 4.908, 8.856], [4.475, 0.807, 9.68], [3.319, 9.914, 0.756], [9.41, 1.854, 0.744], [10.455, 7.323, 8.869], [6.258, 9.312, 3.275], [9.874, 7.076, 0.622], [3.272, 8.763, 7.542], [8.501, 1.48, 6.665], [5.711, 0.853, 2.452], [10.442, 2.39, 3.618], [4.983, 7.979, 1.014], [3.767, 6.273, 8.6], [2.338, 8.183, 9.982], [5.54, 4.393, 9.835], [3.988, 10.113, 5.209], [9.969, 6.596, 5.613], [6.821, 6.825, 8.766], [0.231, 1.385, 7.07], [1.476, 3.682, 6.696], [6.813, 6.456, 0.548]], "Ta": [[1.638, 1.241, 3.042], [8.941, 5.071, 5.338], [4.814, 9.948, 2.011], [9.949, 9.173, 8.713], [6.544, 8.181, 10.387], [10.426, 5.561, 10.426], [0.443, 7.287, 4.177], [10.067, 1.537, 5.363]], "Zr": [[9.422, 2.659, 8.202], [5.187, 7.408, 7.615]]}}, "structure_relaxed_by_dft": {"cubic_cell_side_angstrom": 10.684, "positions_angstrom": {"Hf": [[4.611, 1.52, 5.42], [9.301, 3.362, 2.092], [2.472, 4.788, 5.428], [3.389, 9.944, 9.379], [2.274, 4.26, 2.267], [2.719, 7.947, 1.206], [5.065, 8.372, 4.674], [1.76, 7.208, 8.196], [7.885, 0.525, 10.665], [5.576, 2.26, 9.066], [10.046, 8.864, 1.622], [5.706, 2.809, 1.982], [7.522, 0.296, 3.4], [0.471, 1.027, 0.02], [7.431, 5.02, 9.666], [2.188, 9.992, 6.151], [7.108, 0.015, 6.955], [5.243, 6.13, 2.008], [3.534, 4.803, 9.914], [5.496, 4.82, 4.668], [1.911, 2.3, 7.98]], "O": [[8.512, 10.197, 1.768], [6.387, 4.585, 2.527], [5.963, 6.766, 3.691], [3.84, 5.223, 3.457], [6.397, 0.549, 5.078], [3.225, 5.975, 1.037], [1.285, 5.539, 3.797], [9.632, 3.499, 6.097], [7.14, 5.139, 5.857], [0.067, 9.634, 10.508], [8.633, 9.407, 7.406], [3.977, 3.627, 1.182], [8.253, 8.959, 10.069], [2.345, 3.008, 3.849], [3.345, 0.521, 2.937], [1.1, 7.812, 2.285], [1.51, 5.487, 9.564], [3.509, 3.124, 8.89], [9.619, 8.099, 3.458], [1.501, 8.609, 4.873], [2.963, 1.13, 6.706], [0.409, 2.758, 9.375], [4.219, 3.913, 5.955], [4.604, 6.654, 5.775], [7.772, 2.254, 2.802], [9.005, 4.821, 3.566], [3.764, 8.482, 3.008], [9.514, 0.625, 9.243], [5.204, 8.78, 9.15], [0.613, 10.661, 2.009], [9.095, 0.112, 4.617], [0.812, 9.199, 7.602], [1.569, 2.309, 1.398], [6.926, 0.53, 8.882], [5.572, 1.636, 7.124], [6.077, 8.845, 6.419], [5.319, 2.84, 4.025], [7.512, 3.193, 8.693], [0.464, 4.619, 1.278], [1.077, 0.578, 4.822], [6.611, 2.131, 0.271], [1.851, 0.567, 9.249], [6.235, 9.928, 0.575], [1.841, 6.407, 6.391], [8.728, 4.566, 0.505], [9.364, 4.911, 8.81], [4.476, 0.805, 9.724], [3.299, 9.891, 0.755], [9.412, 1.848, 0.73], [10.447, 7.3, 8.888], [6.231, 9.302, 3.281], [9.845, 7.051, 0.648], [3.267, 8.744, 7.522], [8.481, 1.472, 6.654], [5.721, 0.849, 2.415], [10.435, 2.39, 3.596], [4.966, 7.963, 1.004], [3.747, 6.251, 8.562], [2.35, 8.159, 9.952], [5.52, 4.385, 9.79], [3.973, 10.1, 5.207], [9.942, 6.603, 5.628], [6.796, 6.808, 8.742], [0.231, 1.388, 7.063], [1.493, 3.7, 6.669], [6.784, 6.423, 0.537]], "Ta": [[1.648, 1.245, 3.041], [8.924, 5.074, 5.354], [4.808, 9.934, 2.001], [9.922, 9.178, 8.712], [6.534, 8.155, 10.362], [10.401, 5.561, 10.382], [0.452, 7.282, 4.193], [10.052, 1.538, 5.349]], "Zr": [[9.396, 2.649, 8.179], [5.156, 7.391, 7.59]]}}, "run_times": ["melt and quench on the learned potential PET-MAD-S 1.6 (with VASP's single points, to correct its pressure), 6 runs (97 to 100 atoms): 3,996 to 7,739 s each on 4 vCPUs (AMD EPYC, Intel Xeon).", "r²SCAN+rVV10 relaxation in VASP, 6 runs (97 to 100 atoms): 358 to 559 s each on 16 vCPUs (AMD EPYC).", "r²SCAN response to a field in VASP, 4 runs (97 to 100 atoms): 1,640 to 1,976 s each on 16 vCPUs (AMD EPYC).", "r²SCAN+rVV10 force constants in VASP, 4 runs (97 to 100 atoms): 487 to 813 s each on 16 vCPUs (AMD EPYC, Intel Xeon).", "r²SCAN+rVV10 elastic constants in VASP, 6 runs (97 to 100 atoms): 930 to 1,490 s each on 16 vCPUs (AMD EPYC, Intel Xeon).", "HSE06 levels in VASP, 4 runs (97 to 100 atoms): 274 to 375 s each on 16 vCPUs (AMD EPYC).", "r²SCAN optical spectrum in VASP, 4 runs (97 to 100 atoms): 541 to 926 s each on 16 vCPUs (AMD EPYC, Intel Xeon)."]}